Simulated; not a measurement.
{"material": "amorphous Si₁O₁.₄₅N₀.₃₆ on In₂AsP", "family": "amorphous insulators on silicon, germanium and other cubic channels", "design": {"channel": "In2AsP", "host": "Si", "guest": "Si", "share": 0.4, "nitrogen": 0.2}, "what": "one periodic stack of amorphous Si₁O₁.₄₅N₀.₃₆ and In₂AsP(001), with two interfaces", "formula": "In48As20N24O98P20Si61", "method": "A stack is periodic, with two abrupt interfaces on In₂AsP(001), and has no native oxide, interlayer, hydrogen or fixed charge. Both of the channel's faces end in In. The insulator has just enough extra anions to take the electrons of the faces' cut bonds. The channel is an unstrained, ordered cell of eight atoms, and not a random alloy. The insulator was melted and quenched between the faces by the learned potential PET-MAD, with every mass set to 25 u, under restraints that keep the channel whole, its back bonds free of anions, the anions apart and the film unpolarised. Then r²SCAN relaxed it for up to about eight steps at one k-point, with the channel's inner planes held, and lined up the two sides by the potentials at their atoms. The insulator's edges are medians over 6 cells of the glass alone, which PET-MAD quenched and r²SCAN relaxed. They are from PBE0 with 1/ε∞ of exact exchange, in one snapshot of PET-MAD's zero-point and 300 K vibrations. The channel's edges are HSE06's at r²SCAN's lattice, with the valence edge raised as spin–orbit coupling raises r²SCAN's. The code is our DFT code, but for the channel's lattice and spin–orbit shift and the glass's ε∞, which are VASP's.", "check_against_measurements": {"summary": "This method failed its check, against internal photoemission from one group on 12 channels and photoemission from seven groups on silicon. Between channels, a change in the insulator's conduction edge over the channel's valence edge was 0.68 eV off (root mean square), where 0.5 was allowed and predicting no change gives 0.70. A change of insulator was 0.69 eV off for electrons, against 0.64, and 0.87 for holes, against 0.92. Without silica, both were about twice as far off as predicting no change. Against internal photoemission, the conduction edges of insulators other than silica lay 0.5 eV too low on silicon, on average, and 0.5 eV too high on germanium. Barriers for holes were 0.7 eV too high on average, and Al₂O₃'s and HfO₂'s on silicon 0.9 to 2.3 eV too high. Nine of the alloy channels weren't compared, SiGe among them. The channel's gap, which the barrier for electrons subtracts, is unchecked, as are the density, the permittivity and the bonds.", "properties": {}}, "caveats": ["The potential feels no long-range field, and it sets where the ions near the interface end up, and so the interface's dipole. Melting eight pairs again in r²SCAN moved their mean barriers by up to 0.7 eV, and the standard errors leave that out.", "A stack has a gap if r²SCAN gives it over 0.3 eV at its one k-point. The others are averaged in, and the mean is unsound if they are the majority.", "By our own rule, a cell is partly crystallised if its cations' strongest Bragg peak is over half a perfect crystal's. Glassy ones have 0.15 to 0.4 of it, and some lie between.", "The hybrid's gaps of these glasses can miss those of real films by about 2 eV either way. Silica's is 9.9 eV against a measured 8.9 (Afanas'ev and Stesmans, 2000)."], "this_stack": {"electron_barrier_ev": 3.337, "hole_barrier_ev": 3.316, "r2scan_gap_at_one_k_point_ev": 1.34}, "mean_of_all_stacks": {"electron_barrier_ev": null, "hole_barrier_ev": null, "percent_with_a_gap": 40.0}, "partly_crystallised": false, "strongest_bragg_peak_of_the_cations": 0.159, "mean_atom_of_the_channel_faces": {"bonds_to_insulator_anions": 2.062, "bonds_to_insulator_cations": 0.125, "bonds_along_the_face": 0.0, "share_with_under_four_bonds": 0.25}, "largest_force_left_ev_angstrom": 0.131, "quench_ps": 13.8, "structure_from_learned_potential": {"lattice_angstrom": [[12.012, 0.0, 0.0], [0.0, 12.012, 0.0], [0.0, 0.0, 34.399]], "sites_fractional": [["In", 0.9973, 0.086, 0.4496], ["In", 0.2409, 0.252, 0.431], ["In", 0.97, 0.5265, 0.4458], ["In", 0.2542, 0.7639, 0.4434], ["In", 0.5021, 0.9809, 0.4238], ["In", 0.7705, 0.2713, 0.4413], ["In", 0.5345, 0.5334, 0.4231], ["In", 0.7367, 0.7511, 0.4308], ["P", 0.1105, 0.3921, 0.3974], ["As", 0.3775, 0.13, 0.3907], ["P", 0.1199, 0.8887, 0.4024], ["As", 0.3644, 0.6295, 0.3938], ["P", 0.6357, 0.3763, 0.3906], ["As", 0.872, 0.1368, 0.3916], ["P", 0.6225, 0.8638, 0.3825], ["As", 0.8792, 0.638, 0.3896], ["In", 0.0087, 0.2588, 0.3495], ["In", 0.2415, 0.9959, 0.3515], ["In", 0.019, 0.7633, 0.3513], ["In", 0.2396, 0.4982, 0.3502], ["In", 0.5101, 0.2548, 0.3484], ["In", 0.7477, 0.0014, 0.3477], ["In", 0.4927, 0.7401, 0.3454], ["In", 0.752, 0.5047, 0.3479], ["P", 0.125, 0.125, 0.3055], ["As", 0.375, 0.375, 0.3055], ["P", 0.125, 0.625, 0.3055], ["As", 0.375, 0.875, 0.3055], ["P", 0.625, 0.125, 0.3055], ["As", 0.875, 0.375, 0.3055], ["P", 0.625, 0.625, 0.3055], ["As", 0.875, 0.875, 0.3055], ["In", 0.004, 0.0, 0.2619], ["In", 0.246, 0.25, 0.2619], ["In", 0.004, 0.5, 0.2619], ["In", 0.246, 0.75, 0.2619], ["In", 0.504, 0.0, 0.2619], ["In", 0.746, 0.25, 0.2619], ["In", 0.504, 0.5, 0.2619], ["In", 0.746, 0.75, 0.2619], ["P", 0.125, 0.375, 0.2182], ["As", 0.375, 0.125, 0.2182], ["P", 0.125, 0.875, 0.2182], ["As", 0.375, 0.625, 0.2182], ["P", 0.625, 0.375, 0.2182], ["As", 0.875, 0.125, 0.2182], ["P", 0.625, 0.875, 0.2182], ["As", 0.875, 0.625, 0.2182], ["In", 0.004, 0.25, 0.1746], ["In", 0.246, 0.0, 0.1746], ["In", 0.004, 0.75, 0.1746], ["In", 0.246, 0.5, 0.1746], ["In", 0.504, 0.25, 0.1746], ["In", 0.746, 0.0, 0.1746], ["In", 0.504, 0.75, 0.1746], ["In", 0.746, 0.5, 0.1746], ["P", 0.125, 0.125, 0.1309], ["As", 0.375, 0.375, 0.1309], ["P", 0.125, 0.625, 0.1309], ["As", 0.375, 0.875, 0.1309], ["P", 0.625, 0.125, 0.1309], ["As", 0.875, 0.375, 0.1309], ["P", 0.625, 0.625, 0.1309], ["As", 0.875, 0.875, 0.1309], ["In", 0.0068, 0.9995, 0.0895], ["In", 0.2483, 0.2472, 0.0884], ["In", 0.003, 0.5091, 0.0878], ["In", 0.2571, 0.7374, 0.0868], ["In", 0.5112, 0.9957, 0.088], ["In", 0.7407, 0.2521, 0.0882], ["In", 0.5094, 0.4921, 0.086], ["In", 0.7478, 0.7503, 0.0863], ["P", 0.1235, 0.3767, 0.0486], ["As", 0.3919, 0.1333, 0.0458], ["P", 0.1358, 0.8756, 0.0476], ["As", 0.3779, 0.6076, 0.0384], ["P", 0.6222, 0.3625, 0.0414], ["As", 0.8767, 0.1262, 0.0479], ["P", 0.6382, 0.8861, 0.0445], ["As", 0.879, 0.6262, 0.0392], ["In", 0.9835, 0.2729, 0.0067], ["In", 0.2617, 0.0012, 0.0084], ["In", 0.99, 0.7844, 0.0036], ["In", 0.2573, 0.4466, 0.9985], ["In", 0.4939, 0.2429, 0.9873], ["In", 0.7459, 0.0425, 0.9949], ["In", 0.5485, 0.722, 0.0109], ["In", 0.7419, 0.493, 0.9967], ["O", 0.4606, 0.0555, 0.9105], ["O", 0.028, 0.8144, 0.8886], ["O", 0.237, 0.6122, 0.8798], ["Si", 0.0194, 0.6896, 0.5295], ["Si", 0.436, 0.9314, 0.4978], ["O", 0.6314, 0.4252, 0.5073], ["O", 0.9239, 0.7826, 0.8225], ["Si", 0.8489, 0.4207, 0.6103], ["Si", 0.0439, 0.1474, 0.7337], ["O", 0.383, 0.2659, 0.6024], ["O", 0.381, 0.9324, 0.7376], ["Si", 0.5424, 0.8006, 0.8849], ["Si", 0.8658, 0.7697, 0.6003], ["Si", 0.0512, 0.0893, 0.8002], ["N", 0.9469, 0.2425, 0.9011], ["O", 0.7756, 0.9017, 0.4582], ["Si", 0.1765, 0.4564, 0.7668], ["O", 0.6766, 0.3853, 0.7157], ["Si", 0.5148, 0.9755, 0.9433], ["O", 0.3466, 0.5366, 0.7038], ["O", 0.4079, 0.8839, 0.6192], ["O", 0.4442, 0.8709, 0.5407], ["Si", 0.124, 0.4022, 0.6427], ["Si", 0.2665, 0.2249, 0.7699], ["Si", 0.292, 0.5277, 0.8477], ["Si", 0.6774, 0.5851, 0.579], ["Si", 0.2026, 0.6557, 0.7752], ["O", 0.5531, 0.5472, 0.682], ["Si", 0.5007, 0.5574, 0.8855], ["O", 0.1259, 0.7375, 0.8021], ["O", 0.8014, 0.1868, 0.8387], ["Si", 0.6765, 0.2589, 0.6324], ["O", 0.9252, 0.5534, 0.7941], ["Si", 0.8466, 0.2777, 0.9358], ["O", 0.4245, 0.5561, 0.8461], ["N", 0.8448, 0.9062, 0.6141], ["N", 0.1335, 0.7778, 0.5389], ["Si", 0.8545, 0.6416, 0.8187], ["O", 0.2643, 0.0858, 0.9584], ["O", 0.9499, 0.659, 0.6984], ["O", 0.8825, 0.3726, 0.9694], ["Si", 0.8135, 0.1362, 0.5268], ["Si", 0.4827, 0.2035, 0.5784], ["Si", 0.5943, 0.9329, 0.8079], ["Si", 0.93, 0.0157, 0.5962], ["Si", 0.9143, 0.2462, 0.8529], ["N", 0.4263, 0.0793, 0.5687], ["O", 0.4038, 0.9015, 0.9594], ["Si", 0.9646, 0.5957, 0.6568], ["Si", 0.0313, 0.8288, 0.7953], ["Si", 0.7129, 0.5172, 0.4877], ["O", 0.0573, 0.8742, 0.9608], ["Si", 0.4381, 0.6189, 0.6831], ["O", 0.7606, 0.03, 0.8927], ["O", 0.2693, 0.3326, 0.4837], ["N", 0.8157, 0.2895, 0.6258], ["N", 0.237, 0.5401, 0.8025], ["O", 0.7825, 0.7668, 0.7279], ["N", 0.5617, 0.9706, 0.481], ["N", 0.9053, 0.7541, 0.5508], ["O", 0.6214, 0.4461, 0.9588], ["Si", 0.08, 0.4407, 0.5604], ["O", 0.9854, 0.8155, 0.752], ["Si", 0.0621, 0.1599, 0.8911], ["O", 0.045, 0.9498, 0.5861], ["Si", 0.9348, 0.4181, 0.791], ["O", 0.5742, 0.0486, 0.9766], ["Si", 0.8503, 0.9696, 0.6602], ["O", 0.7499, 0.9986, 0.6912], ["O", 0.5641, 0.8487, 0.8419], ["Si", 0.5029, 0.1751, 0.8939], ["O", 0.685, 0.6551, 0.9895], ["Si", 0.7684, 0.7315, 0.541], ["Si", 0.9242, 0.2253, 0.6568], ["O", 0.9536, 0.6982, 0.626], ["O", 0.7415, 0.0234, 0.5231], ["O", 0.6017, 0.1954, 0.6003], ["O", 0.4038, 0.2307, 0.8696], ["O", 0.2617, 0.2456, 0.8163], ["O", 0.7184, 0.1798, 0.7417], ["O", 0.3461, 0.037, 0.4988], ["Si", 0.6251, 0.3726, 0.9206], ["Si", 0.7454, 0.9147, 0.9175], ["Si", 0.4489, 0.042, 0.7512], ["N", 0.1489, 0.1416, 0.7655], ["Si", 0.7134, 0.7597, 0.767], ["O", 0.0634, 0.954, 0.8074], ["Si", 0.4152, 0.599, 0.5952], ["O", 0.7354, 0.2434, 0.5376], ["Si", 0.3071, 0.3716, 0.6132], ["O", 0.3282, 0.6445, 0.5629], ["Si", 0.7167, 0.0938, 0.8543], ["O", 0.5982, 0.1505, 0.8615], ["Si", 0.3945, 0.9438, 0.5776], ["Si", 0.6249, 0.2888, 0.5137], ["O", 0.8045, 0.8208, 0.89], ["N", 0.1264, 0.1739, 0.4699], ["O", 0.7342, 0.4699, 0.5902], ["O", 0.8045, 0.918, 0.9589], ["O", 0.0473, 0.0316, 0.9058], ["O", 0.3933, 0.4715, 0.6055], ["O", 0.0214, 0.3157, 0.6449], ["O", 0.1444, 0.5723, 0.7426], ["O", 0.8719, 0.1669, 0.4855], ["Si", 0.3183, 0.7942, 0.6376], ["N", 0.2547, 0.3683, 0.6613], ["O", 0.2836, 0.7233, 0.9457], ["Si", 0.3261, 0.8371, 0.9259], ["O", 0.5507, 0.0559, 0.7209], ["N", 0.393, 0.67, 0.6384], ["Si", 0.2792, 0.2714, 0.8628], ["O", 0.8402, 0.3644, 0.7639], ["O", 0.2587, 0.6542, 0.4892], ["N", 0.7368, 0.7087, 0.5905], ["O", 0.6241, 0.8563, 0.7692], ["O", 0.8223, 0.4471, 0.4712], ["O", 0.0809, 0.3487, 0.5255], ["O", 0.2881, 0.7422, 0.7559], ["O", 0.66, 0.1795, 0.6698], ["Si", 0.3008, 0.0804, 0.5411], ["O", 0.8073, 0.1726, 0.9605], ["O", 0.9199, 0.3695, 0.834], ["O", 0.8842, 0.6354, 0.8652], ["O", 0.097, 0.2241, 0.9663], ["O", 0.5756, 0.6706, 0.8867], ["O", 0.4577, 0.3543, 0.7005], ["O", 0.8673, 0.5066, 0.6474], ["Si", 0.3549, 0.8089, 0.7225], ["N", 0.2563, 0.9656, 0.5658], ["O", 0.2201, 0.9027, 0.9095], ["O", 0.9774, 0.6572, 0.4858], ["O", 0.39, 0.8609, 0.46], ["N", 0.1751, 0.4011, 0.5957], ["O", 0.2029, 0.524, 0.9503], ["O", 0.5785, 0.4489, 0.8845], ["N", 0.5463, 0.258, 0.9299], ["O", 0.5447, 0.5968, 0.5796], ["N", 0.7318, 0.6733, 0.8015], ["Si", 0.329, 0.3999, 0.7024], ["O", 0.2245, 0.1889, 0.5416], ["O", 0.9527, 0.1025, 0.7649], ["O", 0.6067, 0.3712, 0.6435], ["N", 0.1029, 0.5749, 0.545], ["O", 0.2695, 0.4051, 0.8651], ["O", 0.7317, 0.598, 0.5298], ["O", 0.4118, 0.559, 0.9219], ["O", 0.2034, 0.8027, 0.613], ["N", 0.2607, 0.3554, 0.7452], ["Si", 0.774, 0.2997, 0.7297], ["Si", 0.1713, 0.263, 0.5054], ["O", 0.5117, 0.2694, 0.5382], ["N", 0.912, 0.0862, 0.6403], ["N", 0.0287, 0.1619, 0.8407], ["O", 0.689, 0.8136, 0.5184], ["O", 0.2851, 0.8219, 0.6825], ["O", 0.869, 0.2647, 0.6989], ["Si", 0.2202, 0.6587, 0.5339], ["O", 0.9535, 0.4381, 0.5803], ["O", 0.0597, 0.3905, 0.7756], ["O", 0.4087, 0.8111, 0.8904], ["Si", 0.6704, 0.1002, 0.7067], ["O", 0.9021, 0.1015, 0.561], ["Si", 0.9134, 0.7791, 0.7145], ["O", 0.4596, 0.7278, 0.7111], ["Si", 0.2813, 0.6007, 0.9248], ["Si", 0.9136, 0.767, 0.8727], ["Si", 0.6915, 0.9324, 0.4933], ["O", 0.0446, 0.1625, 0.6896], ["Si", 0.2203, 0.2097, 0.9492], ["O", 0.0804, 0.5262, 0.6561], ["Si", 0.0873, 0.9083, 0.9175], ["O", 0.3118, 0.2998, 0.9679], ["O", 0.7516, 0.3355, 0.9083], ["Si", 0.5743, 0.413, 0.6863], ["N", 0.1938, 0.214, 0.8979], ["O", 0.6287, 0.2329, 0.4714], ["Si", 0.1539, 0.8744, 0.5751], ["O", 0.4956, 0.0146, 0.7945], ["N", 0.6551, 0.6094, 0.4571], ["N", 0.6043, 0.8824, 0.9201], ["O", 0.7043, 0.0022, 0.8192], ["O", 0.9257, 0.8816, 0.6853], ["O", 0.3723, 0.1532, 0.754]]}, "structure_after_r2scan": {"lattice_angstrom": [[12.012, 0.0, 0.0], [0.0, 12.012, 0.0], [0.0, 0.0, 34.399]], "sites_fractional": [["In", 0.9872, 0.0761, 0.4497], ["In", 0.2344, 0.2495, 0.4314], ["In", 0.9627, 0.5191, 0.4462], ["In", 0.2473, 0.7604, 0.443], ["In", 0.4983, 0.9805, 0.4244], ["In", 0.7621, 0.266, 0.4419], ["In", 0.5277, 0.5288, 0.4233], ["In", 0.733, 0.748, 0.4318], ["P", 0.1068, 0.3907, 0.3972], ["As", 0.3736, 0.1288, 0.3916], ["P", 0.1145, 0.8871, 0.4027], ["As", 0.3603, 0.6283, 0.3937], ["P", 0.632, 0.3738, 0.3908], ["As", 0.8663, 0.1352, 0.3915], ["P", 0.6195, 0.8624, 0.3834], ["As", 0.8762, 0.6359, 0.3902], ["In", 0.0058, 0.2558, 0.3499], ["In", 0.239, 0.9939, 0.3521], ["In", 0.0158, 0.7609, 0.3515], ["In", 0.2376, 0.4961, 0.3501], ["In", 0.5069, 0.2516, 0.3486], ["In", 0.7451, 0.9989, 0.348], ["In", 0.4911, 0.7385, 0.3457], ["In", 0.7495, 0.5029, 0.3484], ["P", 0.125, 0.125, 0.3055], ["As", 0.375, 0.375, 0.3055], ["P", 0.125, 0.625, 0.3055], ["As", 0.375, 0.875, 0.3055], ["P", 0.625, 0.125, 0.3055], ["As", 0.875, 0.375, 0.3055], ["P", 0.625, 0.625, 0.3055], ["As", 0.875, 0.875, 0.3055], ["In", 0.004, 0.0, 0.2619], ["In", 0.246, 0.25, 0.2619], ["In", 0.004, 0.5, 0.2619], ["In", 0.246, 0.75, 0.2619], ["In", 0.504, 0.0, 0.2619], ["In", 0.746, 0.25, 0.2619], ["In", 0.504, 0.5, 0.2619], ["In", 0.746, 0.75, 0.2619], ["P", 0.125, 0.375, 0.2182], ["As", 0.375, 0.125, 0.2182], ["P", 0.125, 0.875, 0.2182], ["As", 0.375, 0.625, 0.2182], ["P", 0.625, 0.375, 0.2182], ["As", 0.875, 0.125, 0.2182], ["P", 0.625, 0.875, 0.2182], ["As", 0.875, 0.625, 0.2182], ["In", 0.004, 0.25, 0.1746], ["In", 0.246, 0.0, 0.1746], ["In", 0.004, 0.75, 0.1746], ["In", 0.246, 0.5, 0.1746], ["In", 0.504, 0.25, 0.1746], ["In", 0.746, 0.0, 0.1746], ["In", 0.504, 0.75, 0.1746], ["In", 0.746, 0.5, 0.1746], ["P", 0.125, 0.125, 0.1309], ["As", 0.375, 0.375, 0.1309], ["P", 0.125, 0.625, 0.1309], ["As", 0.375, 0.875, 0.1309], ["P", 0.625, 0.125, 0.1309], ["As", 0.875, 0.375, 0.1309], ["P", 0.625, 0.625, 0.1309], ["As", 0.875, 0.875, 0.1309], ["In", 0.0076, 0.9984, 0.0888], ["In", 0.2494, 0.2452, 0.0883], ["In", 0.0031, 0.5074, 0.0883], ["In", 0.2623, 0.7318, 0.087], ["In", 0.5113, 0.9952, 0.0877], ["In", 0.7467, 0.2452, 0.0877], ["In", 0.5108, 0.4895, 0.0853], ["In", 0.7506, 0.7478, 0.0855], ["P", 0.122, 0.3731, 0.0489], ["As", 0.3916, 0.1333, 0.0447], ["P", 0.1431, 0.8729, 0.0485], ["As", 0.3767, 0.6007, 0.0364], ["P", 0.623, 0.3544, 0.0417], ["As", 0.875, 0.1169, 0.0447], ["P", 0.6356, 0.8822, 0.043], ["As", 0.8785, 0.6177, 0.0389], ["In", 0.978, 0.2741, 0.0073], ["In", 0.2642, 0.9981, 0.0075], ["In", 0.0036, 0.7683, 0.0079], ["In", 0.2524, 0.4378, 0.9966], ["In", 0.4973, 0.2377, 0.9865], ["In", 0.7337, 0.0342, 0.9932], ["In", 0.5473, 0.7156, 0.009], ["In", 0.7354, 0.4846, 0.9959], ["O", 0.4418, 0.0592, 0.9089], ["O", 0.998, 0.812, 0.8903], ["O", 0.2181, 0.6076, 0.8796], ["Si", 0.004, 0.6835, 0.5291], ["Si", 0.4265, 0.9266, 0.4975], ["O", 0.6209, 0.418, 0.5056], ["O", 0.9042, 0.777, 0.8216], ["Si", 0.8333, 0.4142, 0.6098], ["Si", 0.0249, 0.138, 0.7335], ["O", 0.3676, 0.2605, 0.601], ["O", 0.3616, 0.9278, 0.7338], ["Si", 0.5176, 0.7992, 0.8831], ["Si", 0.8508, 0.7629, 0.6002], ["Si", 0.0315, 0.0816, 0.8003], ["N", 0.9253, 0.2345, 0.901], ["O", 0.769, 0.9006, 0.4593], ["Si", 0.1584, 0.4519, 0.7661], ["O", 0.6588, 0.3793, 0.7158], ["Si", 0.4937, 0.9761, 0.9413], ["O", 0.3278, 0.5299, 0.7028], ["O", 0.3911, 0.878, 0.6187], ["O", 0.4321, 0.8653, 0.5403], ["Si", 0.1079, 0.3955, 0.6422], ["Si", 0.2478, 0.2189, 0.7693], ["Si", 0.2693, 0.5218, 0.8472], ["Si", 0.6619, 0.5785, 0.5786], ["Si", 0.1832, 0.6511, 0.7742], ["O", 0.535, 0.541, 0.6818], ["Si", 0.4798, 0.5528, 0.885], ["O", 0.1063, 0.7303, 0.8019], ["O", 0.7788, 0.1875, 0.8373], ["Si", 0.6607, 0.2533, 0.632], ["O", 0.9071, 0.5478, 0.7953], ["Si", 0.8293, 0.2749, 0.9362], ["O", 0.4031, 0.5441, 0.8461], ["N", 0.8305, 0.8999, 0.6138], ["N", 0.1185, 0.7711, 0.5375], ["Si", 0.833, 0.6358, 0.8188], ["O", 0.239, 0.08, 0.958], ["O", 0.932, 0.6516, 0.6981], ["O", 0.871, 0.3677, 0.9698], ["Si", 0.8019, 0.1301, 0.5273], ["Si", 0.468, 0.1979, 0.5774], ["Si", 0.5729, 0.9285, 0.8057], ["Si", 0.9159, 0.0095, 0.5962], ["Si", 0.8937, 0.24, 0.8529], ["N", 0.41, 0.0736, 0.5683], ["O", 0.3808, 0.9036, 0.9572], ["Si", 0.9485, 0.5886, 0.6565], ["Si", 0.0125, 0.8218, 0.7949], ["Si", 0.704, 0.5108, 0.4871], ["O", 0.037, 0.8681, 0.9626], ["Si", 0.4195, 0.612, 0.6822], ["O", 0.7269, 0.0359, 0.8906], ["O", 0.2556, 0.3284, 0.4847], ["N", 0.7998, 0.2833, 0.6254], ["N", 0.2197, 0.5367, 0.8014], ["O", 0.7657, 0.76, 0.7279], ["N", 0.553, 0.9673, 0.4819], ["N", 0.8911, 0.7472, 0.551], ["O", 0.6056, 0.4428, 0.9599], ["Si", 0.064, 0.4342, 0.5597], ["O", 0.9692, 0.8093, 0.7513], ["Si", 0.0413, 0.1526, 0.8915], ["O", 0.0294, 0.942, 0.5848], ["Si", 0.9173, 0.4128, 0.7913], ["O", 0.5555, 0.0443, 0.9752], ["Si", 0.8339, 0.9632, 0.6599], ["O", 0.7335, 0.9925, 0.6908], ["O", 0.5427, 0.8453, 0.84], ["Si", 0.4849, 0.179, 0.8925], ["O", 0.6869, 0.6491, 0.9902], ["Si", 0.7548, 0.7242, 0.5407], ["Si", 0.9077, 0.2192, 0.6566], ["O", 0.9383, 0.691, 0.6257], ["O", 0.7314, 0.0158, 0.5252], ["O", 0.5858, 0.19, 0.5999], ["O", 0.384, 0.2452, 0.873], ["O", 0.2489, 0.2337, 0.8159], ["O", 0.7022, 0.1737, 0.7412], ["O", 0.3347, 0.0313, 0.4979], ["Si", 0.6123, 0.3735, 0.9206], ["Si", 0.7195, 0.9171, 0.9136], ["Si", 0.4284, 0.0362, 0.7489], ["N", 0.1287, 0.1369, 0.7657], ["Si", 0.693, 0.751, 0.7662], ["O", 0.0462, 0.9466, 0.807], ["Si", 0.3992, 0.5917, 0.5942], ["O", 0.7227, 0.2374, 0.5371], ["Si", 0.2904, 0.3647, 0.6124], ["O", 0.3134, 0.6377, 0.5615], ["Si", 0.6893, 0.0966, 0.851], ["O", 0.5704, 0.1553, 0.8566], ["Si", 0.3798, 0.9374, 0.5769], ["Si", 0.6127, 0.2818, 0.5126], ["O", 0.775, 0.8278, 0.8833], ["N", 0.1137, 0.172, 0.4682], ["O", 0.7184, 0.4631, 0.5897], ["O", 0.7846, 0.9183, 0.9534], ["O", 0.0231, 0.0271, 0.908], ["O", 0.3766, 0.4649, 0.6051], ["O", 0.0048, 0.31, 0.6448], ["O", 0.126, 0.5672, 0.7416], ["O", 0.8601, 0.158, 0.4857], ["Si", 0.3016, 0.7869, 0.6362], ["N", 0.2386, 0.3605, 0.6605], ["O", 0.2672, 0.7205, 0.945], ["Si", 0.3029, 0.8354, 0.9244], ["O", 0.5333, 0.0515, 0.72], ["N", 0.3768, 0.6632, 0.6372], ["Si", 0.2572, 0.2672, 0.8621], ["O", 0.8235, 0.3587, 0.7639], ["O", 0.2436, 0.6477, 0.488], ["N", 0.7218, 0.7017, 0.5901], ["O", 0.6065, 0.8506, 0.768], ["O", 0.8143, 0.4402, 0.4716], ["O", 0.0647, 0.3417, 0.5249], ["O", 0.2656, 0.7409, 0.7548], ["O", 0.6447, 0.1736, 0.6693], ["Si", 0.2862, 0.0736, 0.5399], ["O", 0.777, 0.1752, 0.9609], ["O", 0.9044, 0.363, 0.8342], ["O", 0.8581, 0.6347, 0.8656], ["O", 0.0806, 0.2291, 0.9635], ["O", 0.5494, 0.6691, 0.8854], ["O", 0.4405, 0.3479, 0.7001], ["O", 0.8511, 0.4998, 0.647], ["Si", 0.3343, 0.8027, 0.7208], ["N", 0.2417, 0.9584, 0.5644], ["O", 0.1935, 0.8955, 0.9086], ["O", 0.9575, 0.6506, 0.4861], ["O", 0.3834, 0.8559, 0.4594], ["N", 0.1582, 0.3943, 0.5952], ["O", 0.1857, 0.5219, 0.9514], ["O", 0.5639, 0.4495, 0.8849], ["N", 0.5391, 0.255, 0.9284], ["O", 0.529, 0.5888, 0.5785], ["N", 0.711, 0.6645, 0.8007], ["Si", 0.3118, 0.3932, 0.7019], ["O", 0.2081, 0.1807, 0.5407], ["O", 0.9335, 0.0924, 0.7645], ["O", 0.5909, 0.3653, 0.6434], ["N", 0.0876, 0.5682, 0.544], ["O", 0.2362, 0.3999, 0.8627], ["O", 0.718, 0.591, 0.5297], ["O", 0.392, 0.5527, 0.9217], ["O", 0.1881, 0.7948, 0.6111], ["N", 0.2424, 0.3497, 0.7448], ["Si", 0.7572, 0.2942, 0.7295], ["Si", 0.1565, 0.2572, 0.5049], ["O", 0.499, 0.2629, 0.5371], ["N", 0.8961, 0.0796, 0.6402], ["N", 0.0057, 0.1525, 0.8409], ["O", 0.6774, 0.8062, 0.5174], ["O", 0.2642, 0.8127, 0.6808], ["O", 0.852, 0.26, 0.6986], ["Si", 0.205, 0.6516, 0.5327], ["O", 0.9376, 0.4324, 0.5797], ["O", 0.0421, 0.3865, 0.7755], ["O", 0.384, 0.8126, 0.8882], ["Si", 0.6541, 0.0945, 0.7062], ["O", 0.891, 0.0984, 0.5616], ["Si", 0.896, 0.7719, 0.7142], ["O", 0.4389, 0.7209, 0.7104], ["Si", 0.2624, 0.5971, 0.9247], ["Si", 0.8868, 0.7668, 0.8718], ["Si", 0.6824, 0.928, 0.494], ["O", 0.0264, 0.1562, 0.6897], ["Si", 0.2039, 0.2056, 0.9477], ["O", 0.0645, 0.5195, 0.6558], ["Si", 0.062, 0.9032, 0.9192], ["O", 0.299, 0.2925, 0.9652], ["O", 0.7403, 0.3419, 0.9086], ["Si", 0.557, 0.4069, 0.6861], ["N", 0.1746, 0.2041, 0.8963], ["O", 0.6178, 0.2244, 0.4706], ["Si", 0.1389, 0.8677, 0.5735], ["O", 0.4709, 0.0061, 0.7924], ["N", 0.6501, 0.605, 0.4565], ["N", 0.5797, 0.8805, 0.9182], ["O", 0.6799, 0.0031, 0.8166], ["O", 0.908, 0.8741, 0.6849], ["O", 0.3509, 0.1466, 0.7515]]}, "definitions": "The barrier for holes is the channel's valence edge less the insulator's, and that for electrons is the insulator's conduction edge less the channel's. By our own rule, the glass's valence edge passes over one filled level for every 20 anions, which in oxides usually puts it 0.2 to 0.7 eV under the highest, and with nitrogen can put it further. Its conduction edge passes over up to as many empty levels that are spread over fewer than ten atoms.", "notes_on_the_results": {"why_null": "Most of this design's stacks have no gap, so charge can cross their interfaces and pin the line-up. The mean barriers are left null, as are those of each stack with no gap."}, "run_times": ["r²SCAN and HSE06 on the channel's crystal in our DFT code (8 atoms): 118 s on 16 vCPUs (AMD EPYC).", "melt, quench and vibrations of the glass with PET-MAD, 6 runs (121 atoms): 1,526 to 1,768 s each on 4 vCPUs (Intel Xeon).", "r²SCAN relaxation of the glass in our DFT code, 6 runs (121 atoms): 119 to 493 s each on 16 vCPUs (AMD EPYC, Intel Xeon).", "levels of the glass in our DFT code, once with HSE06 and twice with dielectric-dependent PBE0, 6 runs (121 atoms): 172 to 542 s each on 16 vCPUs (AMD EPYC, Intel Xeon).", "melt and quench of the insulator on the channel with PET-MAD, 10 runs (271 atoms): 599 to 2,155 s each on 16 vCPUs (AMD EPYC, Intel Xeon).", "r²SCAN relaxation of the stack in our DFT code, 10 runs (271 atoms): 300 to 560 s each on 16 vCPUs (AMD EPYC, Intel Xeon)."]}